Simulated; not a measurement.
{"formula": "CdSnAs2", "space_group": "I-42d", "property": "point defect", "of": {"defect": "Sn vacancy"}, "method": {"name": "r²SCAN+rVV10 supercell at one k-point, searched from several starting structures in PBEsol, corrected for its size, and set against HSE06's band edges, with the energies of the states that are stable or nearly so from a larger supercell of 96 atoms", "program": "VASP 6.6.1, with our DFT code for the band edges and the permittivity, and pydefect 0.10.1 for the correction", "known_error": "This sort of defect wasn't checked systematically, but donors' levels deeper than 0.1 eV were 0.4 eV from measured ones on average, and anion vacancies' 0.6 eV; formation energies were 0.5 eV off for Schottky and Frenkel pairs, nearly all in halides, and a like calculation of neutral oxygen vacancies was 0.8 eV off; those tests had no larger supercell and no host whose gap r²SCAN closes."}, "notes": ["At a charge of −2 or above, the vacancy's holes can bond the anions around it in many ways. So further starting structures brought those anions together, or moved one towards the empty site. The most promising new structures, if any, were also relaxed in r²SCAN+rVV10, and count where it finds them clearly lower. A still lower one isn't ruled out.", "The values leave out spin–orbit coupling."], "caution": "Some of these results are doubtful; see the notes after them.", "values": {"host_band_gap_eV": 0.27, "stable_charges": [0], "transition_levels": [], "formation_energy_with_fermi_level_at_valence_band_top_eV": {"+2": 1.78, "+1": 1.78, "0": 1.61, "-1": 2.8}, "formation_energy_with_fermi_level_in_mid_gap_eV": 1.61, "growth_for_these_energies": {"favours_the_defect": "most", "chemical_potentials_from_elements_at_0_K_eV": {"Sn": -0.33}, "in_equilibrium_with": ["solid CdAs₂ from the Materials Project"]}, "opposite_growth": {"chemical_potentials_from_elements_at_0_K_eV": {"Sn": 0.0}, "in_equilibrium_with": ["elemental Sn"], "adds_to_formation_energy_eV": 0.33}}, "structure": {"cell": {"a": 6.116, "c": 11.964}, "sites": [["Cd", "4a", 0, 0, 0], ["Sn", "4b", 0, 0, 0.5], ["As", "8d", 0.2541, 0.25, 0.125]], "relaxed_in": "r²SCAN+rVV10", "starting_structure": "a calculated one from the Materials Project"}, "ground_state": {"method": "r²SCAN+rVV10", "program": "our DFT code", "energy_above_hull_meV_per_atom": 0, "magnetic_order": "none"}, "notes_on_the_results": {"notes": ["Charges from +2 to −4 were calculated, in a supercell of 48 atoms whose images lie 11.4 Å apart. There, at one mean-value k-point, away from Γ, VASP relaxed 42 defect structures with PBEsol, and then, with r²SCAN+rVV10, the best at each charge that the defect held. A relaxation stops, often at its first step in the second functional, once it is predicted to gain under 4 meV more in the first or 8 meV in the second, and that gain is counted. One that runs out of steps may have up to 50 meV left. The size correction (after Kumagai and Oba) uses a static permittivity of 15.5 to 17.0 by axis, from our DFT code's perturbation theory with r²SCAN. That functional gives this crystal next to no gap, so the permittivity is a rough one, from a coarse k-mesh that avoids the points of high symmetry.", "Aligned by the mean electrostatic potential, HSE06's valence-band top lies 0.14 eV below r²SCAN+rVV10's, and its conduction-band bottom 0.11 eV above r²SCAN+rVV10's, whose gap is 0.02 eV with the supercell's settings. Since its bands meet or nearly do, r²SCAN+rVV10's edges needn't be the same states as HSE06's, so whatever rests on them is rough. Unless it is said below, a deep level stays put while those edges move, so its depth changes by that edge's shift.", "With r²SCAN+rVV10, VASP also relaxed the states that are stable or nearly so in a larger supercell, of 96 atoms whose images lie 14.3 Å apart, and corrected them likewise. That changed their energies by +0.12 eV at +2, +0.09 eV at +1 and +0.01 eV at 0. The results include those changes, while the structures and any other state's energy are the first cell's. Counting from the valence-band top, the first cell alone gave no level in the gap.", "The defect is neutral at every Fermi level, with no level in the gap. No positive state was found to be stable in the gap (though the crossing (+2/0) lies only 0.08 eV inside the valence band).", "At a charge of 0, one As atom nearby moves 2.4 Å, into the empty site, and then has 3 As at 2.49 Å.", "At a charge of +2 it or the atoms near it can rearrange, but the best such structure that was found misses being stable by 0.17 eV where it comes nearest: one As atom nearby moves 2.4 Å, into the empty site, and then has 3 As at 2.48 Å.", "With the Fermi level at the valence-band top, the formation energy is 3.48 eV at a charge of −2, 4.62 eV at −3 and 5.42 eV at −4. By these runs those charges are never stable, and in a larger cell the defect may not keep them.", "At a charge of +1 and −1, where it isn't stable, the last carriers may be the band's own, which only so small a cell holds near the defect. At a charge of 0 it has in effect become As on Sn's site beside a vacancy of As. No barrier to that change was calculated, so a plain vacancy may persist, with other levels. Only the nearest neighbours are listed, so longer bonds may be left out.", "The remaining notes are on the crystal's structure and ground state.", "The ground state's bands, in r²SCAN+rVV10, touch or overlap only slightly, and that functional can close a real gap."]}, "run_times": {"this_property": ["Our DFT code, r²SCAN single point, 2 runs (8 atoms): 5 s (75 k-points) and 12 s (432 k-points) on 4 vCPUs (AMD EPYC).", "Our DFT code, r²SCAN single point with band energies, 2 runs (8 atoms, 200 k-points): 11 s (bands at 112 k-points) and 23 s (bands at 301 k-points) on 16 vCPUs (Intel Xeon).", "Our DFT code, r²SCAN single point with band energies, 3 runs (8 atoms): from 7 s (75 k-points, bands at 4 k-points) to 15 s (200 k-points, bands at 15 k-points) on 4 vCPUs (AMD EPYC), summing to 31 s.", "Our DFT code, HSE06 single point (8 atoms, 75 k-points): 20 s on 16 vCPUs (AMD EPYC).", "Our DFT code, HSE06 single point with band energies, 3 runs (8 atoms, 75 k-points, bands at 3 k-points): 41 to 86 s each on 16 vCPUs, summing to 3.5 min.", "Our DFT code, r²SCAN DFPT permittivity and Born charges with their ground state (8 atoms, 32 k-points): 4.8 min on 4 vCPUs (AMD EPYC).", "Our DFT code, r²SCAN DFPT Γ-point phonons with their ground state (8 atoms, 32 k-points): 13 min on 4 vCPUs (AMD EPYC).", "pydefect, finite-size charge corrections, 42 runs: 1 to 3 s each on 4 vCPUs (AMD EPYC), summing to 60 s.", "Its runs, timed or not, include those on the perfect crystal, and any on an element, but not those behind its hull of competing phases."]}}